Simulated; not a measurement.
{"formula": "Ca8ZnCo3Si8O28", "space_group": "P-4", "property": "effective masses", "method": {"name": "r²SCAN+U without spin–orbit coupling or phonons, as the bare bands' conductivity masses, averaged over each edge's carriers at 300 K", "program": "The DFT code and BoltzTraP2 26.3.1"}, "notes": ["A carrier's mass is the harmonic mean over directions.", "The distance to the next band is the least at one k-point, among the states within 0.1 eV of the edge.", "A density-of-states mass is that of one band with both spins which would hold as many carriers.", "The moments are held in their order, which a real crystal may have lost at 300 K. Another order, even of nearly the same energy, can halve or double a heavy mass.", "Values are capped at 50 mₑ. A heavier mass is only rough, and the interpolation's noise can make it far too light.", "The calculated cell is nearly 2 copies of a smaller one. That folds the bands, so the next band can be the same one, brought from another wavevector.", "These masses can depend strongly on the U, and with the same U two codes differed by a quarter in one of our tests. Real carriers in such a crystal may hop as small polarons, which are left out.", "The remaining notes are on the crystal's structure and ground state.", "In our tests on oxides, the gap in r²SCAN with a U missed measured ones by 0.5 eV on average, and was about as often too wide as too narrow.", "r²SCAN+U can choose the wrong magnetic order, or give one to a crystal that really has none."], "caution": "Some of these results are doubtful; see the notes after them.", "structure": {"cell": {"a": 11.067, "c": 5.001}, "sites": [["Ca", "4h", 0.0811, 0.2497, 0.4976], ["Ca", "4h", 0.2502, 0.5813, 0.5005], ["Zn", "1a", 0, 0, 0], ["Co", "1c", 0.5, 0.5, 0], ["Co", "2g", 0, 0.5, -0.0007], ["Si", "4h", 0.109, 0.7507, 0.0675], ["Si", "4h", 0.2499, 0.3907, 0.9297], ["O", "4h", 0.0518, 0.6347, 0.2223], ["O", "4h", 0.0515, 0.8668, 0.221], ["O", "4h", 0.1079, 0.75, 0.748], ["O", "4h", 0.1342, 0.4481, 0.7747], ["O", "4h", 0.2491, 0.2497, 0.8155], ["O", "4h", 0.25, 0.3931, 0.249], ["O", "4h", 0.3663, 0.4469, 0.7749]], "relaxed_in": "r²SCAN+U (U = 2.3 eV on Co)", "starting_structure": "a calculated one from the Materials Project"}, "values": {"electron_mass_mₑ": 0.5, "electron_masses_by_direction_mₑ": {"in the ab plane": 0.47, "along c": 0.55}, "electron_density_of_states_mass_mₑ": 0.39, "effective_density_of_conduction_states_at_300_K_per_cm3": 6e+18, "distance_to_the_next_conduction_band_of_its_spin_eV": 0.56, "distance_to_the_conduction_bottom_of_the_other_spin_eV": 0.02, "hole_mass_mₑ": 23, "hole_masses_by_direction_mₑ": {"in the ab plane": 17, "along c": "over 50"}, "hole_density_of_states_mass_mₑ": 10, "effective_density_of_valence_states_at_300_K_per_cm3": 8.2e+20, "distance_to_the_next_valence_band_of_its_spin_eV": 0.0, "distance_to_the_valence_top_of_the_other_spin_eV": 0.04}, "ground_state": {"method": "r²SCAN+U", "program": "dft", "energy_above_hull_meV_per_atom": 13, "magnetic_order": "ferrimagnetic", "kind_of_order_is_decided_in_this_method": false}, "notes_on_the_results": {"notes": ["Holes: 16.9 mₑ in the ab plane and 86 along c, with a harmonic mean of 23.1. Their density-of-states mass, that of one band with both spins which would hold as many carriers as all their valleys do, is 10.2 mₑ. At the edge's own wavevector, the next band of its spin lies 0.09 eV lower. Among the states within 0.1 eV of the edge, that vertical distance falls to zero. The other spin's edge lies about 0.04 eV lower.", "The remaining notes are on the crystal's structure and ground state.", "The magnetic order is undecided, since the lowest states are too close to rank with confidence."], "on_the_method": {"known_error": "We have no test on magnets or on bands as narrow as its holes', whose masses depend strongly on the functional and the U, and whose real carriers often hop as small polarons."}}, "run_times": {"this_property": ["r²SCAN+U single point with band energies, 9 runs (48 atoms, 72 k-points, spin-polarised): from 46 s (bands at 18 k-points) to 12 min (bands at 160 k-points) on 16 vCPUs, summing to 50 min.", "BoltzTraP2, band interpolation and Boltzmann transport (48 atoms, 8 bands, 198 irreducible k-points): 8 s on 4 vCPUs (AMD EPYC).", "Together these used 13 vCPU-hours."]}}